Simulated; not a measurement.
{"material": "amorphous Zr₄₂Al₂₃Hf₁₈Si₁₇ oxide", "nominal_atomic_percent": {"Al": 7.97, "Hf": 6.24, "O": 65.34, "Si": 5.89, "Zr": 14.56}, "how_its_cells_were_made": "The learned potential PET-MAD-S 1.6 cooled 6 melts of about 100 atoms (starting temperature 3300 to 3900 K) at 74 to 87 K/ps, with its pressure corrected to DFT's, to 45% of their starting temperature, and then to 300 K in a few ps. VASP, in r²SCAN+rVV10 without spin, then relaxed each glass's atoms and volume at 0 K. Springs kept the hot anions from pairing. So fast a quench leaves more disorder than a real glass has, and the composition may really crystallise or unmix.", "cell": "Number 5 of 6. One cell's values scatter about the glass's.", "atoms_in_the_cell": {"Al": 8, "Hf": 6, "O": 66, "Si": 6, "Zr": 15}, "structure": {"method": "A learned potential's quench, last relaxed in r²SCAN+rVV10 by our DFT code.", "cubic_cell_side_angstrom": 10.623, "positions_angstrom": {"Al": [[2.96, 0.73, 4.79], [9.19, 0.31, 8.69], [9.48, 8.64, 0.18], [10.43, 9.95, 3.02], [5.41, 6.07, 8.3], [3.97, 2.62, 2.95], [10.32, 1.38, 1.09], [9.99, 7.24, 2.38]], "Hf": [[3.38, 8.39, 6.8], [5.64, 0.96, 7.8], [6.22, 3.05, 5.15], [3.88, 3.17, 9.86], [0.24, 10.52, 5.99], [0.96, 6.1, 5.99]], "O": [[9.71, 5.44, 5.32], [0.14, 5.58, 2.36], [5.57, 3.36, 3.06], [4.02, 10.15, 7.45], [0.11, 3.09, 0.89], [1.34, 4.09, 5.79], [6.94, 5.33, 8.28], [2.12, 1.75, 10.08], [1.92, 7.7, 5.37], [1.51, 9.28, 7.43], [4.25, 2.14, 1.06], [3.13, 1.07, 3.03], [5.4, 6.7, 1.87], [3.21, 4.21, 2.87], [0.31, 0.94, 8.07], [8.28, 3.35, 2.0], [5.47, 6.85, 9.92], [1.28, 10.37, 4.18], [3.76, 2.0, 8.08], [6.24, 8.91, 0.85], [4.16, 4.83, 8.58], [9.55, 9.65, 4.61], [7.56, 5.91, 0.9], [9.72, 1.23, 10.12], [7.97, 3.53, 6.11], [0.34, 6.97, 7.76], [2.61, 4.46, 0.15], [3.25, 7.63, 8.72], [3.13, 6.66, 3.22], [0.21, 8.86, 9.72], [9.67, 3.44, 7.96], [3.04, 10.0, 9.97], [5.87, 2.47, 9.5], [7.05, 4.98, 4.2], [6.09, 1.05, 5.81], [5.72, 10.2, 9.37], [6.78, 9.23, 6.23], [3.46, 9.25, 1.77], [3.89, 2.37, 4.97], [7.01, 0.83, 0.8], [8.29, 9.64, 9.91], [10.01, 3.14, 3.93], [9.63, 9.45, 7.5], [2.61, 5.85, 7.03], [4.62, 4.8, 5.42], [1.96, 1.08, 6.22], [9.47, 1.26, 5.84], [0.21, 5.04, 9.85], [5.36, 4.46, 0.44], [7.72, 1.12, 8.07], [5.8, 7.44, 4.34], [8.15, 3.62, 10.2], [9.72, 6.98, 0.62], [5.2, 7.26, 6.93], [5.67, 3.09, 7.1], [0.85, 0.11, 1.51], [6.9, 9.81, 3.49], [1.97, 3.72, 8.38], [2.56, 6.93, 0.4], [3.61, 9.62, 4.97], [9.12, 8.97, 1.91], [0.69, 8.28, 2.86], [7.71, 6.82, 6.0], [9.47, 0.99, 2.57], [7.57, 1.87, 4.01], [8.58, 6.94, 3.48]], "Si": [[6.39, 7.73, 5.86], [8.25, 5.92, 4.76], [6.82, 10.12, 10.53], [8.84, 2.39, 3.17], [6.01, 5.93, 0.55], [0.2, 8.54, 8.17]], "Zr": [[4.0, 8.32, 10.57], [2.79, 0.5, 1.07], [9.99, 3.25, 5.92], [2.13, 5.77, 9.15], [7.72, 0.02, 5.1], [4.9, 5.44, 3.59], [0.35, 2.94, 9.42], [6.62, 2.77, 0.85], [6.98, 8.16, 2.61], [2.08, 5.48, 1.82], [9.39, 4.87, 0.7], [7.51, 3.48, 8.2], [3.31, 3.72, 6.65], [2.58, 8.6, 3.54], [2.34, 0.53, 8.32]]}}, "density": {"method": "The volume that VASP's r²SCAN+rVV10 gave after the learned potential's quench.", "known_error": "It was 4% from the measured density (root mean square) in 45 oxide glasses and dense films.", "g_per_cm3": 5.37}, "thermal_conductivity": {"method": "Calculated by the harmonic theory of Allen and Feldman, in r²SCAN+rVV10 without spin, by our plane-wave PAW DFT code. That relaxed the cell's atoms again at its volume, to 0.003 eV/Å, and found its force constants by perturbation theory, at 500 eV and Γ. They were interpolated to 4×4×4 wavevectors, with the long-ranged forces of the Born charges. A mode's diffusivity sums its couplings to the others by the heat flux, and we gave that sum's delta function a Gaussian's standard deviation of 1.3 meV, which is four spacings of the lower half of the modes. The modes have Bose–Einstein statistics, and the structure is frozen at every temperature. Anharmonicity, the long free paths of sound waves, any electrons' heat and a film's interfaces are left out.", "known_error": "It usually reads low, and it failed its check on films. For about 55 bulk oxide glasses at room temperature, it gave a median 0.8 of the measured value, and 0.65 to 1.1 for eight in ten. About a quarter of those were measured as diffusivities, which we multiplied by our own heat capacities. For 19 oxide and nitride films the median was 0.8 too, but that range was 0.5 to 1.6, and it predicted the changes between one laboratory's films no better than assuming none. In–Zn and In–Ga–Zn oxides read 0.45 to 0.75, and no oxide of Hf or Zr could be checked. Other temperatures are nearly unchecked, and the cold values can be much lower still, as Si₃N₄'s was at 100 K.", "at_300_k_w_per_m_k": 0.918, "along_x_y_and_z_at_300_k_w_per_m_k": [0.826, 0.932, 0.996], "by_temperature_w_per_m_k": {"100 K": 0.409, "150 K": 0.6, "200 K": 0.742, "250 K": 0.845, "300 K": 0.918, "400 K": 1.01, "500 K": 1.06, "600 K": 1.1}}, "dielectric_response": {"method": "Perturbation theory in r²SCAN+rVV10 by our DFT code, on a shifted 2×2×2 mesh, with the ions' part from the harmonic modes at Γ. One soft mode can dominate that part in a cell.", "known_error": "These weren't themselves checked against measurements. In 356 oxide cells both constants were a median 2% above those of a method in VASP, whose static constant erred by about 25% against measured oxides. That one was 1.6 to 1.8 times too high for five of nine films with much La or Zr, and only 0.4 to 0.6 of the four highest measured constants, those of Nb₂O₅, SrTa₂O₆, LaLuO₃ and a bismuth borate.", "electronic_dielectric_constant": 3.91, "static_dielectric_constant": 15.4, "mean_born_charges_e": {"Al": 2.99, "Hf": 4.76, "O": -2.25, "Si": 3.48, "Zr": 4.99}}, "run_times": ["r²SCAN+rVV10 relaxation, perturbation theory with a field and Allen–Feldman sums in our DFT code (101 atoms): 521 s on 16 vCPUs (AMD EPYC)."]}